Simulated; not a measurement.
{"formula": "CuC10N2H8I2Cl2", "space_group": "P-1", "property": "band gap", "method": {"name": "HSE06, without phonons or spin–orbit coupling, but for the values that name the coupling", "program": "dft", "known_error": "In our tests on 44 magnetic insulators of 3d metals, HSE06 missed the measured gap, mostly an edge of absorption, by 0.7 eV on average, and was usually too wide."}, "notes": ["Whether the gap is direct is judged in the zone of the magnetic cell, which is twice as large as the crystal's primitive cell and folds its bands.", "Excitations within a partly filled d shell can absorb light far below this gap.", "That is with the moments along c, and is only an estimate, since a magnet's band edges may be other states in the two methods.", "The remaining notes are on the crystal's structure and ground state.", "r²SCAN+rVV10 can choose the wrong magnetic order, or give one to a crystal that really has none."], "values": {"band_gap_eV": 3.08, "gap_type": "direct", "least_direct_gap_eV": 3.08, "band_gap_with_spin_orbit_eV": 3.06, "sizes_of_the_largest_moments_within_atomic_spheres_μB": {"Cu": 0.67}}, "structure": {"cell": {"a": 4.003, "b": 8.353, "c": 10.055, "alpha": 91.06, "beta": 93.93, "gamma": 99.29}, "sites": [["N", "2i", 0.0341, 0.1717, 0.8649], ["H", "2i", 0.0874, 0.5087, 0.608], ["H", "2i", 0.1297, 0.4488, 0.1716], ["H", "2i", 0.1559, 0.6745, 0.0087], ["H", "2i", 0.2144, 0.0276, 0.7265], ["Cu", "1a", 0, 0, 0], ["C", "2i", 0.0458, 0.5622, 0.1964], ["C", "2i", 0.0604, 0.6856, 0.1059], ["C", "2i", 0.0709, 0.413, 0.6794], ["C", "2i", 0.1426, 0.1452, 0.7444], ["C", "2i", 0.163, 0.264, 0.6493], ["I", "2i", 0.3089, 0.217, 0.4582], ["Cl", "2i", 0.4208, 0.1569, 0.1343]], "relaxed_in": "r²SCAN+rVV10", "starting_structure": "a measured one from the Crystallography Open Database"}, "ground_state": {"method": "r²SCAN+rVV10", "program": "dft", "energy_above_hull_meV_per_atom": 301, "band_gap_eV": 1.52, "band_gap_with_spin_orbit_eV": 1.49, "magnetic_order": "antiferromagnetic"}, "notes_on_the_results": {"notes": ["The gap with spin–orbit coupling is HSE06's, less the 0.02 eV that the coupling takes from the gap in r²SCAN+rVV10 on this structure."]}, "run_times": {"this_property": ["HSE06 single point with band energies (50 atoms, 12 k-points, bands at 6 k-points, spin-polarised): 45 s on 32 vCPUs (AMD EPYC)."]}}